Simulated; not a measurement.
{"formula": "C28H34N4O2", "space_group": "P-1", "property": "effective masses", "method": {"name": "r²SCAN+rVV10 without spin–orbit coupling or phonons, as the bare bands' conductivity masses, averaged over each edge's carriers at 300 K", "program": "The DFT code and BoltzTraP2 26.3.1"}, "notes": ["A carrier's mass is the harmonic mean over directions.", "The distance to the next band is the least at one k-point, among the states within 0.1 eV of the edge.", "Values are capped at 50 mₑ. A heavier mass is only rough, and the interpolation's noise can make it far too light.", "Coordinates of k are in the reciprocal axes of the conventional cell."], "caution": "The crystal's structure or ground state is in some doubt; see the notes after the results.", "structure": {"cell": {"a": 5.09, "b": 10.008, "c": 11.589, "alpha": 100.52, "beta": 94.45, "gamma": 104.02}, "sites": [["C", "2i", 0.0037, 0.3832, 0.0498], ["C", "2i", 0.0241, 0.2617, 0.1043], ["C", "2i", 0.0793, 0.0348, 0.8515], ["C", "2i", 0.1063, 0.149, 0.7975], ["C", "2i", 0.1421, 0.214, 0.4522], ["C", "2i", 0.1505, 0.3862, 0.7014], ["C", "2i", 0.2263, 0.6169, 0.0245], ["C", "2i", 0.2287, 0.5007, 0.0736], ["C", "2i", 0.2379, 0.9406, 0.8259], ["C", "2i", 0.2201, 0.5233, 0.6583], ["C", "2i", 0.2926, 0.1746, 0.7155], ["C", "2i", 0.3902, 0.2833, 0.5448], ["C", "2i", 0.4236, 0.9638, 0.7447], ["C", "2i", 0.4499, 0.0774, 0.6899], ["H", "2i", -0.0209, 0.2667, 0.4659], ["H", "2i", -0.0259, 0.2171, 0.8185], ["H", "2i", 0.0669, 0.6679, 0.3274], ["H", "2i", 0.0599, 0.1033, 0.4551], ["H", "2i", 0.0711, 0.9821, 0.0881], ["H", "2i", 0.0885, 0.5879, 0.6938], ["H", "2i", 0.1935, 0.2188, 0.3631], ["H", "2i", 0.1723, 0.4109, 0.798], ["H", "2i", 0.1848, 0.5069, 0.5621], ["H", "2i", 0.3877, 0.7881, 0.8871], ["H", "2i", 0.402, 0.7078, 0.0462], ["H", "2i", 0.4042, 0.5, 0.1321], ["H", "2i", 0.4007, 0.9091, 0.3715], ["H", "2i", 0.4319, 0.5829, 0.6888], ["H", "2i", 0.4853, 0.3893, 0.5335], ["H", "2i", 0.4492, 0.1078, 0.2746], ["H", "2i", 0.4549, 0.7746, 0.4673], ["O", "2i", 0.2488, 0.2425, 0.1336], ["N", "2i", 0.216, 0.8227, 0.8791], ["N", "2i", 0.3264, 0.294, 0.6664]], "relaxed_in": "r²SCAN+rVV10", "starting_structure": "a measured one from the Crystallography Open Database"}, "values": {"electron_mass_mₑ": 7.1, "electron_masses_by_direction_mₑ": {"along a": 2.4, "at 22° from [01−1]": "over 50", "at 13° from [111]": "over 50"}, "electron_density_of_states_mass_mₑ": 7.5, "effective_density_of_conduction_states_at_300_K_per_cm3": 5.1e+20, "conduction_bottom_at": "zone-boundary point k = (−0.5, 0.5, 0.5)", "distance_to_the_next_conduction_band_eV": 1.16, "hole_mass_mₑ": 5.1, "hole_masses_by_direction_mₑ": {"at 5° from [01−1]": 2.7, "at 28° from the normal to the bc plane": 6.7, "at 10° from [1−1−1]": 15}, "hole_density_of_states_mass_mₑ": 4.8, "effective_density_of_valence_states_at_300_K_per_cm3": 2.6e+20, "valence_top_at": "zone-boundary point k = (0, 0, 0.5)", "distance_to_the_next_valence_band_eV": 0.0}, "ground_state": {"method": "r²SCAN+rVV10", "program": "dft", "energy_above_hull_meV_per_atom": 137, "magnetic_order": "none"}, "notes_on_the_results": {"notes": ["Electrons, whose edge lies at the zone-boundary point k = (−0.5, 0.5, 0.5): 2.41 mₑ along a, 130 at 22° from [01−1] and 560 at 13° from [111], with a harmonic mean of 7.06. Their density-of-states mass, with all bands and valleys, is 7.47 mₑ. At the edge's own wavevector, the next band lies 1.47 eV higher. Among the states within 0.1 eV of the edge, that vertical distance falls to about 1.16 eV.", "The remaining notes are on the crystal's structure and ground state.", "In our tests on crystals of molecules, so narrow a gap in r²SCAN+rVV10 was typically 25 to 40% narrower than HSE06's, which may itself be too narrow."], "on_the_method": {"known_error": "We have no test on crystals of molecules or on bands as narrow as its electrons' and holes', whose masses depend strongly on the functional, and whose real carriers often hop as small polarons."}}, "run_times": {"this_property": ["r²SCAN+rVV10 single point with band energies, 6 runs (68 atoms, 20 k-points): from 6 s (bands at 1 k-point) to 93 s (bands at 320 k-points) on 16 vCPUs, summing to 4.1 min.", "BoltzTraP2, band interpolation and Boltzmann transport (68 atoms, 3 bands, 387 irreducible k-points): 6 s on 4 vCPUs (AMD EPYC).", "Together these used 66 vCPU-minutes."]}}